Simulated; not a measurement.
{"formula": "ScHf2Zn2", "space_group": "Cmcm", "property": "relaxed structure and formation energy", "method": {"name": "r²SCAN", "program": "dft", "known_error": "On alloys and other crystals with few anions or none in our tests, it missed measured formation enthalpies by 0.05 eV per atom and volumes by 1.5% on average. Its competing phases and elements may have used any of our builds. Put on one zero, their energies agreed within 0.13 meV per atom in nine of ten, but about one magnetic run in fifty ended in another state."}, "notes": ["A learned potential took the relaxation's first steps, and DFT finished it. No distortion of lower symmetry was looked for, except any that an order of spins or orbitals brings, so the crystal may be unstable against one.", "The values with spin–orbit coupling rest on a further run, with no atom moved. All the others leave it out.", "The hull is built from a list of measured and predicted phases of these elements, in the same method. Most of those were relaxed by a learned potential and then loosely by DFT, which in a few left the potential's cell as it was.", "In our tests the cohesive energies of 22 transition metals missed by 0.4 eV per atom on average, and a compound carries its elements' errors in proportion.", "The states at the Fermi level are averaged over about 0.1 eV.", "A label such as Hf1 counts that element's sites, in the structure's order.", "The formation energy is relative to hcp Sc (ferromagnetic in r²SCAN, unlike the real metal; the moments lower that metal by about 40 meV per Sc atom), hcp Hf and hcp Zn.", "Our list of phases has no other structure of this formula, so none was compared."], "values": {"formation_energy_eV_per_atom": -0.224, "energy_above_hull_meV_per_atom": 60, "cohesive_energy_eV_per_atom": 4.16, "band_gap_eV": 0.0, "states_at_fermi_level_per_eV_per_atom": 0.56, "unenhanced_sommerfeld_coefficient_mJ_per_K2_per_mol_of_atoms": 1.33, "density_g_per_cm3": 9.35, "volume_Å3_per_atom": 18.92, "magnetic_order": "none", "formation_energy_with_spin_orbit_eV_per_atom": -0.225, "band_gap_with_spin_orbit_eV": 0.0, "states_at_fermi_level_with_spin_orbit_per_eV_per_atom": 0.56, "dimensions_of_bonding": 3, "is_polar": false, "nearest_neighbours_Å": {"Hf–Zn": 2.77, "Sc–Zn": 2.89}, "neighbours": {"Sc": "6 Zn at 2.89 Å, 6 Hf (2 at 3.13, 2 at 3.31 and 2 at 3.50 Å) and 2 Sc at 3.25 Å", "Hf1": "2 Zn at 2.89 Å, 6 Hf (4 at 2.99 and 2 at 3.25 Å) and 4 Sc (2 at 3.13 and 2 at 3.31 Å) [anticuboctahedron]", "Hf2": "8 Zn (2 at 2.77, 4 at 2.88 and 2 at 2.90 Å), 4 Hf (2 at 3.24 and 2 at 3.25 Å) and 2 Sc at 3.50 Å", "Zn1": "4 Hf (2 at 2.77 and 2 at 2.89 Å), 4 Sc at 2.89 Å and 4 Zn (2 at 3.13 and 2 at 3.25 Å) [distorted anticuboctahedron]", "Zn2": "6 Hf (4 at 2.88 and 2 at 2.90 Å), 2 Sc at 2.89 Å and 4 Zn (2 at 3.13 and 2 at 3.25 Å)"}, "lowest_mixture_of_other_formulas": [{"formula": "Hf2Zn", "space_group": "I4/mmm", "share_of_atoms": 0.6, "formation_energy_eV_per_atom": -0.202, "structure_is_from": "the Materials Project"}, {"formula": "ScZn", "space_group": "Pm-3m", "share_of_atoms": 0.4, "formation_energy_eV_per_atom": -0.407, "structure_is_from": "the Materials Project"}], "energy_above_that_mixture_meV_per_atom": 60}, "structure": {"cell": {"a": 3.253, "b": 24.604, "c": 4.728}, "sites": [["Sc", "4c", 0, 0.1498, 0.25], ["Hf", "4c", 0, 0.7671, 0.25], ["Hf", "4c", 0, 0.9551, 0.25], ["Zn", "4c", 0, 0.3642, 0.25], ["Zn", "4c", 0, 0.5525, 0.25]], "relaxed_in": "r²SCAN", "before_relaxation": {"source": "a calculated one from the Alexandria database", "space_group": "Cmcm", "cell": {"a": 3.263, "b": 24.766, "c": 4.755}, "sites": [["Sc", "4c", 0, 0.1502, 0.25], ["Hf", "4c", 0, 0.7663, 0.25], ["Hf", "4c", 0, 0.9554, 0.25], ["Zn", "4c", 0, 0.3639, 0.25], ["Zn", "4c", 0, 0.553, 0.25]]}}, "notes_on_the_results": {"notes": ["No lower state came from starting with parallel or opposed spins."]}, "run_times": {"relaxation_and_ground_state": ["The learned potential PET-MAD, first guess at the structure, which DFT may not use (10 atoms): 15 s on 4 vCPUs (AMD EPYC).", "r²SCAN single point, 3 runs (10 atoms): from 42 s (80 k-points, spin-polarised) to 87 s (540 k-points) on 4 vCPUs (Intel Xeon), summing to 2.9 min.", "r²SCAN single point, 8 runs (spin-polarised, light settings): from 9 s (10 atoms, 288 k-points) to 38 s (20 atoms, 144 k-points) on 16 vCPUs (AMD EPYC), summing to 3.0 min.", "r²SCAN relaxation (10 atoms, 336 k-points, 6 steps): 14 s on 16 vCPUs (AMD EPYC).", "r²SCAN single point with band energies (10 atoms, 336 k-points, bands at 227 k-points): 10 s on 16 vCPUs (AMD EPYC).", "r²SCAN single point with density of states (10 atoms, 100 k-points, 800-point k-mesh for the density of states): 9 s on 16 vCPUs (AMD EPYC).", "r²SCAN+SOC single point with density of states (10 atoms, 100 k-points, 800-point k-mesh for the density of states): 30 s on 16 vCPUs (AMD EPYC).", "Together these used 77 vCPU-minutes."]}}